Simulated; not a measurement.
{"formula": "K3AlP2", "space_group": "P-1", "property": "point defect", "of": {"defect": "interstitial K"}, "method": {"name": "HSE06 supercell at one k-point, with the atoms held where r²SCAN+rVV10 left them after a search in PBEsol, and corrected for its size", "program": "VASP 6.6.1, with our DFT code for the band gap and the permittivities, and pydefect 0.10.1 for the correction"}, "notes": ["Charges from +1 to −1 were calculated, in a supercell of 96 atoms whose images lie 12.3 Å apart. There, at one mean-value k-point, away from Γ, VASP relaxed seven defect structures with PBEsol, and then, with r²SCAN+rVV10, the best at each charge that the defect held. A relaxation stops, often at its first step in the second functional, once it is predicted to gain under 4 meV more in the first or 8 meV in the second, and that gain is counted. One that runs out of steps may have up to 50 meV left. The size correction (after Kumagai and Oba) uses a static permittivity of 8.7 to 13.0 by axis.", "Only its likeliest places were calculated, so a lower one may have been missed. Only the nearest neighbours are listed, so longer bonds may be left out."], "caution": "Some of these results are doubtful; see the notes after them.", "structure": {"cell": {"a": 8.789, "b": 11.744, "c": 15.141, "alpha": 72.58, "beta": 73.25, "gamma": 71.86}, "sites": [["K", "2i", 0.0134, 0.3792, 0.0851], ["K", "2i", 0.0092, 0.425, 0.6597], ["K", "2i", 0.0367, 0.0813, 0.2432], ["K", "2i", 0.1552, 0.0842, 0.807], ["K", "2i", 0.1785, 0.9197, 0.4719], ["K", "2i", 0.2809, 0.2485, 0.8818], ["K", "2i", 0.31, 0.7624, 0.1821], ["K", "2i", 0.3222, 0.398, 0.194], ["K", "2i", 0.326, 0.6217, 0.482], ["K", "2i", 0.3371, 0.573, 0.7448], ["K", "2i", 0.4642, 0.9004, 0.6504], ["K", "2i", 0.4796, 0.1075, 0.0874], ["Al", "2i", 0.0927, 0.8574, 0.9912], ["Al", "2i", 0.1399, 0.2669, 0.4462], ["Al", "2i", 0.3434, 0.6114, 0.9904], ["Al", "2i", 0.3491, 0.2213, 0.5748], ["P", "2i", 0.0126, 0.7072, 0.6568], ["P", "2i", 0.0911, 0.6615, 0.1056], ["P", "2i", 0.1363, 0.1286, 0.5918], ["P", "2i", 0.1722, 0.0128, 0.0377], ["P", "2i", 0.2805, 0.7803, 0.8576], ["P", "2i", 0.3422, 0.3688, 0.4307], ["P", "2i", 0.406, 0.4092, 0.9604], ["P", "2i", 0.4954, 0.828, 0.318]], "relaxed_in": "r²SCAN+rVV10", "starting_structure": "a measured one from the Crystallography Open Database"}, "values": {"host_band_gap_eV": 1.41, "stable_charges": null, "transition_levels": null}, "ground_state": {"method": "r²SCAN+rVV10", "program": "our DFT code", "energy_above_hull_meV_per_atom": 0, "magnetic_order": "none"}, "notes_on_the_results": {"notes": ["VASP then ran HSE06 on two of the defect's structures and on the perfect cell, with the atoms held. Those are the states that were stable in r²SCAN or might become so, and the hybrid hasn't tested any other charge. The valence-band top is the perfect cell's highest level, moved by r²SCAN's step from its k-point to the true top, and the gap of 1.4 eV is HSE06's by our DFT code.", "The study in r²SCAN has these doubts. A charge more negative than 0 would be unusual for this defect, and isn't counted. Whether a charge more negative than 0 is stable isn't known, since that turns on an energy that this method can't give. The hybrid ran only on its structures, so a level beside a charge of −1 isn't settled here either.", "As the Fermi level rises through the gap, the defect's charge seems to go from +1 to −1. (+1/−1) isn't settled: at a charge of 0, the search for a trapped electron found only one that has at most a quarter of its orbital on any one atom, and whose depth this method can't give. Such a carrier can still be a small polaron that one atom shares with its neighbours. By r²SCAN or r²SCAN+rVV10, with the self-interaction taken out, most that we examined had over two thirds of their orbital on seven atoms. Whatever that state's energy, the charges +1 and −1 cross 1.18 eV above the valence-band top and 0.23 eV below the conduction-band bottom, so the donor level is at least that deep. The charge of −1 may not be stable at all, since the state at a charge of 0 may lie lower.", "Counting from the valence-band top, the study from r²SCAN+rVV10's energies, in the same gap, has (+1/−1) unsettled at 1.12 eV. Not all of that study's levels are settled.", "At a charge of +1, it has 4 K at 3.19 to 3.66 Å, 3 P at 3.22 to 3.30 Å and 1 Al at 3.52 Å, and 2 K atoms have moved 1.1 Å away from it. At a charge of −1, it has 4 P at 3.15 to 3.37 Å, 5 K at 3.18 to 3.70 Å and 2 Al at 3.70 Å, and 2 K atoms have moved 1.1 to 1.4 Å away from it.", "At a charge of −1 the defect has more electrons than its kind usually holds. The extra electrons may be trapped on the host's atoms beside it, and no run shows whether they would be lower if trapped far away.", "The remaining notes are on the crystal's structure and ground state.", "An estimate puts this formula's other structure higher. It rests on a stored DFT result in our DFT code's r²SCAN, shifted by a fit to the scale of our DFT code's r²SCAN+rVV10. Only the shift depends on a structure that a learned potential relaxed.", "At its size, the gap in r²SCAN+rVV10 is typically 20 to 40% too narrow, by our tests, and can be under half the real one."], "on_the_method": {"known_error": "This sort of defect wasn't checked systematically, but donors' levels deeper than 0.1 eV were 0.3 eV from measured ones on average, and anion vacancies' 0.5 eV."}}, "run_times": {"this_property": ["Our DFT code, r²SCAN single point, 2 runs (48 atoms): 13 s (8 k-points) and 27 s (32 k-points) on 16 vCPUs (AMD EPYC).", "Our DFT code, r²SCAN single point with band energies, 3 runs (48 atoms): from 16 s (8 k-points, bands at 7 k-points) to 35 s (8 k-points, bands at 40 k-points) on 16 vCPUs, summing to 72 s.", "Our DFT code, HSE06 single point (48 atoms, 4 k-points): 3.8 min on 32 vCPUs (Intel Xeon).", "Our DFT code, r²SCAN DFPT Γ-point phonons, permittivity and Born charges with their ground state (48 atoms, 18 k-points, further k-points of its own for the field's response): 13 min on 16 vCPUs (Intel Xeon).", "pydefect, finite-size charge corrections, 14 runs: 2 to 4 s each on 4 vCPUs, summing to 34 s.", "Its runs, timed or not, include those on the perfect crystal, and the semilocal search for the defect's structures."]}}